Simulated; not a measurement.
{"material": "amorphous HfZnO₃ on Si", "family": "amorphous insulators on silicon, germanium and other cubic channels", "design": {"channel": "Si", "host": "Hf", "guest": "Zn", "share": 0.5, "nitrogen": 0}, "what": "one periodic stack of amorphous HfZnO₃ and Si(001), with two interfaces", "formula": "Hf25Zn25O91Si88", "method": "A stack is periodic, with two abrupt interfaces on Si(001), and has no native oxide, interlayer, hydrogen or fixed charge. The insulator has just enough extra anions to take the electrons of the faces' cut bonds. The insulator was melted and quenched between the faces by the learned potential PET-MAD, with every mass set to 25 u, under restraints that keep the channel whole, its back bonds free of anions, the anions apart and the film unpolarised. Then r²SCAN relaxed it for up to about eight steps at one k-point, with the channel's inner planes held, and lined up the two sides by the potentials at their atoms. The insulator's edges are medians over 6 cells of the glass alone, which PET-MAD quenched and r²SCAN relaxed. They are from PBE0 with 1/ε∞ of exact exchange, in one snapshot of PET-MAD's zero-point and 300 K vibrations. The channel's edges are HSE06's at r²SCAN's lattice, with the valence edge raised as spin–orbit coupling raises r²SCAN's. The code is our DFT code, but for the channel's lattice and spin–orbit shift and the glass's ε∞, which are VASP's.", "check_against_measurements": {"summary": "This method failed its check, against internal photoemission from one group on 12 channels and photoemission from seven groups on silicon. Between channels, a change in the insulator's conduction edge over the channel's valence edge was 0.68 eV off (root mean square), where 0.5 was allowed and predicting no change gives 0.70. A change of insulator was 0.69 eV off for electrons, against 0.64, and 0.87 for holes, against 0.92. Without silica, both were about twice as far off as predicting no change. Against internal photoemission, the conduction edges of insulators other than silica lay 0.5 eV too low on silicon, on average, and 0.5 eV too high on germanium. Barriers for holes were 0.7 eV too high on average, and Al₂O₃'s and HfO₂'s on silicon 0.9 to 2.3 eV too high. Nine of the alloy channels weren't compared, SiGe among them. The channel's gap, which the barrier for electrons subtracts, is unchecked, as are the density, the permittivity and the bonds.", "properties": {}}, "caveats": ["The potential feels no long-range field, and it sets where the ions near the interface end up, and so the interface's dipole. Melting eight pairs again in r²SCAN moved their mean barriers by up to 0.7 eV, and the standard errors leave that out.", "A stack has a gap if r²SCAN gives it over 0.3 eV at its one k-point. The others are averaged in, and the mean is unsound if they are the majority.", "By our own rule, a cell is partly crystallised if its cations' strongest Bragg peak is over half a perfect crystal's. Glassy ones have 0.15 to 0.4 of it, and some lie between.", "The hybrid's gaps of these glasses can miss those of real films by about 2 eV either way. Silica's is 9.9 eV against a measured 8.9 (Afanas'ev and Stesmans, 2000)."], "against_photoemission": "This very pair wasn't compared. In the check's Al₂Hf₂O₇ on Si, the insulator's conduction edge over the channel's valence edge is 0.76 eV below one group's measured value, and the barrier for holes is 1.77 eV above one group's measured value. In the check's HfO₂ on Si, the insulator's conduction edge over the channel's valence edge is 0.65 eV below the median of 3 series of measurements (whose values span 0.1 eV), and the barrier for holes is 1.12 eV above the median of 6 series of measurements (whose values span 0.6 eV). In the check's Hf₀.₇Si₀.₃O₂ on Si, the insulator's conduction edge over the channel's valence edge is 0.37 eV below the median of 2 series of measurements (whose values span 0.5 eV), and the barrier for holes is 1.20 eV above the median of 2 series of measurements (whose values span 0.6 eV). In the check's Hf₀.₉Si₀.₁O₂ on Si, the insulator's conduction edge over the channel's valence edge is 0.25 eV below one group's measured value, and the barrier for holes is 0.63 eV above one group's measured value. This design may miss by another amount.", "this_stack": {"electron_barrier_ev": 0.997, "hole_barrier_ev": 2.896, "r2scan_gap_at_one_k_point_ev": 1.085}, "mean_of_all_stacks": {"electron_barrier_ev": 0.668, "hole_barrier_ev": 3.225, "percent_with_a_gap": 100.0}, "partly_crystallised": false, "strongest_bragg_peak_of_the_cations": 0.34, "mean_atom_of_the_channel_faces": {"bonds_to_insulator_anions": 2.062, "bonds_to_insulator_cations": 0.0, "bonds_along_the_face": 0.0, "share_with_under_four_bonds": 0.0}, "largest_force_left_ev_angstrom": 0.034, "quench_ps": 15.3, "structure_from_learned_potential": {"lattice_angstrom": [[10.88, 0.0, 0.0], [0.0, 10.88, 0.0], [0.0, 0.0, 31.011]], "sites_fractional": [["Si", 0.9695, 0.9759, 0.4493], ["Si", 0.2709, 0.2708, 0.4413], ["Si", 0.9953, 0.4624, 0.4433], ["Si", 0.2806, 0.7682, 0.4407], ["Si", 0.491, 0.9693, 0.4398], ["Si", 0.7662, 0.2836, 0.4341], ["Si", 0.4747, 0.4815, 0.4369], ["Si", 0.772, 0.7569, 0.4382], ["Si", 0.1293, 0.3666, 0.3944], ["Si", 0.3795, 0.1214, 0.3995], ["Si", 0.1237, 0.8779, 0.4025], ["Si", 0.3724, 0.6258, 0.3935], ["Si", 0.6238, 0.3854, 0.3918], ["Si", 0.874, 0.1218, 0.3994], ["Si", 0.6279, 0.8646, 0.3944], ["Si", 0.89, 0.6178, 0.3983], ["Si", 0.9984, 0.244, 0.3522], ["Si", 0.2482, 0.001, 0.3545], ["Si", 0.0055, 0.7516, 0.3538], ["Si", 0.2465, 0.4994, 0.3507], ["Si", 0.4992, 0.2478, 0.352], ["Si", 0.7498, 1.0, 0.3524], ["Si", 0.5005, 0.7469, 0.35], ["Si", 0.7555, 0.5073, 0.3509], ["Si", 0.125, 0.125, 0.307], ["Si", 0.375, 0.375, 0.307], ["Si", 0.125, 0.625, 0.307], ["Si", 0.375, 0.875, 0.307], ["Si", 0.625, 0.125, 0.307], ["Si", 0.875, 0.375, 0.307], ["Si", 0.625, 0.625, 0.307], ["Si", 0.875, 0.875, 0.307], ["Si", 0.0, 0.0, 0.2631], ["Si", 0.25, 0.25, 0.2631], ["Si", 0.0, 0.5, 0.2631], ["Si", 0.25, 0.75, 0.2631], ["Si", 0.5, 0.0, 0.2631], ["Si", 0.75, 0.25, 0.2631], ["Si", 0.5, 0.5, 0.2631], ["Si", 0.75, 0.75, 0.2631], ["Si", 0.125, 0.375, 0.2193], ["Si", 0.375, 0.125, 0.2193], ["Si", 0.125, 0.875, 0.2193], ["Si", 0.375, 0.625, 0.2193], ["Si", 0.625, 0.375, 0.2193], ["Si", 0.875, 0.125, 0.2193], ["Si", 0.625, 0.875, 0.2193], ["Si", 0.875, 0.625, 0.2193], ["Si", 0.0, 0.25, 0.1754], ["Si", 0.25, 0.0, 0.1754], ["Si", 0.0, 0.75, 0.1754], ["Si", 0.25, 0.5, 0.1754], ["Si", 0.5, 0.25, 0.1754], ["Si", 0.75, 0.0, 0.1754], ["Si", 0.5, 0.75, 0.1754], ["Si", 0.75, 0.5, 0.1754], ["Si", 0.125, 0.125, 0.1316], ["Si", 0.375, 0.375, 0.1316], ["Si", 0.125, 0.625, 0.1316], ["Si", 0.375, 0.875, 0.1316], ["Si", 0.625, 0.125, 0.1316], ["Si", 0.875, 0.375, 0.1316], ["Si", 0.625, 0.625, 0.1316], ["Si", 0.875, 0.875, 0.1316], ["Si", 0.0032, 0.9989, 0.0882], ["Si", 0.2482, 0.2534, 0.0906], ["Si", 0.9938, 0.5047, 0.0861], ["Si", 0.2459, 0.7535, 0.0861], ["Si", 0.495, 0.003, 0.0852], ["Si", 0.7499, 0.2506, 0.0868], ["Si", 0.4972, 0.5014, 0.0888], ["Si", 0.7445, 0.7535, 0.0859], ["Si", 0.1333, 0.3832, 0.047], ["Si", 0.3517, 0.1224, 0.0451], ["Si", 0.1162, 0.8731, 0.0405], ["Si", 0.3761, 0.6291, 0.0443], ["Si", 0.6112, 0.3685, 0.0448], ["Si", 0.8905, 0.1332, 0.0451], ["Si", 0.6251, 0.8838, 0.039], ["Si", 0.8596, 0.6212, 0.0399], ["Si", 0.0345, 0.2477, 0.0014], ["Si", 0.2216, 0.0107, 0.9933], ["Si", 0.9604, 0.7716, 0.9976], ["Si", 0.2674, 0.4903, 0.0006], ["Si", 0.4576, 0.2652, 0.0029], ["Si", 0.7796, 0.001, 0.0011], ["Si", 0.516, 0.7297, 0.999], ["Si", 0.7092, 0.5045, 0.9983], ["Zn", 0.1362, 0.6117, 0.5175], ["Zn", 0.8377, 0.7449, 0.5332], ["O", 0.1594, 0.6426, 0.816], ["O", 0.1683, 0.9373, 0.7852], ["Hf", 0.2317, 0.5584, 0.8741], ["Zn", 0.0654, 0.7834, 0.6011], ["O", 0.0281, 0.3943, 0.5837], ["O", 0.4327, 0.2326, 0.8653], ["O", 0.6299, 0.4718, 0.6759], ["Zn", 0.9902, 0.5693, 0.7939], ["O", 0.8943, 0.8501, 0.7951], ["O", 0.5153, 0.5433, 0.4839], ["O", 0.2779, 0.4266, 0.8285], ["O", 0.9561, 0.793, 0.6564], ["O", 0.6234, 0.4086, 0.8298], ["O", 0.5164, 0.2209, 0.5512], ["Zn", 0.031, 0.5136, 0.9493], ["Hf", 0.2309, 0.3383, 0.6925], ["Zn", 0.6829, 0.9902, 0.75], ["O", 0.7848, 0.1165, 0.5517], ["O", 0.1015, 0.9484, 0.5903], ["O", 0.6926, 0.699, 0.6281], ["O", 0.363, 0.9731, 0.9752], ["Zn", 0.071, 0.8095, 0.9095], ["Hf", 0.0245, 0.3278, 0.8628], ["O", 0.5635, 0.0072, 0.4833], ["Hf", 0.0283, 0.6345, 0.6815], ["Zn", 0.2382, 0.8099, 0.8204], ["O", 0.1629, 0.0008, 0.6766], ["O", 0.2053, 0.2425, 0.4868], ["O", 0.487, 0.2165, 0.9542], ["O", 0.0735, 0.4452, 0.6876], ["O", 0.6877, 0.1923, 0.8878], ["Zn", 0.7042, 0.4785, 0.7751], ["Zn", 0.6716, 0.5411, 0.5082], ["O", 0.6098, 0.6139, 0.9823], ["O", 0.0364, 0.9424, 0.8706], ["O", 0.8356, 0.8676, 0.5753], ["O", 0.6393, 0.618, 0.7456], ["O", 0.518, 0.9598, 0.8926], ["O", 0.8686, 0.1394, 0.8069], ["Zn", 0.9465, 0.5407, 0.5716], ["Hf", 0.9595, 0.3518, 0.6436], ["Zn", 0.2295, 0.2715, 0.8036], ["Zn", 0.5846, 0.0913, 0.9268], ["O", 0.8798, 0.2617, 0.6978], ["O", 0.772, 0.3178, 0.7651], ["O", 0.3422, 0.1773, 0.7009], ["O", 0.4148, 0.7021, 0.5766], ["Hf", 0.1566, 0.3202, 0.5433], ["O", 0.8655, 0.8667, 0.4532], ["O", 0.244, 0.7479, 0.8893], ["Hf", 0.6843, 0.294, 0.6913], ["Zn", 0.5818, 0.8077, 0.8466], ["O", 0.0066, 0.0613, 0.7427], ["O", 0.7727, 0.3377, 0.6314], ["Zn", 0.5258, 0.7636, 0.6207], ["Zn", 0.3971, 0.6272, 0.521], ["O", 0.3432, 0.1321, 0.7855], ["O", 0.8701, 0.8883, 0.9835], ["O", 0.2062, 0.5407, 0.9563], ["Zn", 0.4704, 0.8348, 0.7652], ["O", 0.8735, 0.3768, 0.4515], ["O", 0.4028, 0.6782, 0.7523], ["O", 0.2597, 0.6966, 0.4866], ["O", 0.639, 0.8509, 0.7877], ["O", 0.1799, 0.2766, 0.9032], ["Hf", 0.7131, 0.2381, 0.8252], ["Hf", 0.3198, 0.5757, 0.6111], ["O", 0.9541, 0.1831, 0.903], ["O", 0.3664, 0.0498, 0.6206], ["O", 0.926, 0.6319, 0.7357], ["O", 0.0574, 0.4724, 0.4912], ["Hf", 0.7046, 0.5158, 0.6177], ["O", 0.2579, 0.5002, 0.5525], ["O", 0.5922, 0.9207, 0.644], ["Hf", 0.7818, 0.8679, 0.641], ["O", 0.7364, 0.4267, 0.9545], ["O", 0.9667, 0.3449, 0.9673], ["O", 0.4544, 0.7531, 0.9509], ["O", 0.364, 0.3792, 0.9864], ["O", 0.1663, 0.9416, 0.944], ["O", 0.9001, 0.5379, 0.6384], ["O", 0.9981, 0.7013, 0.952], ["Hf", 0.1892, 0.0947, 0.6155], ["O", 0.399, 0.494, 0.8977], ["O", 0.1248, 0.1383, 0.9774], ["Zn", 0.3535, 0.3027, 0.9171], ["Hf", 0.4346, 0.0683, 0.8388], ["Zn", 0.3152, 0.7711, 0.6991], ["Hf", 0.7864, 0.739, 0.7594], ["Hf", 0.9973, 0.9883, 0.8077], ["O", 0.7377, 0.0996, 0.9634], ["O", 0.3386, 0.4135, 0.6449], ["O", 0.6848, 0.2625, 0.4771], ["O", 0.7345, 0.6994, 0.4856], ["O", 0.4102, 0.8695, 0.8251], ["O", 0.0082, 0.3843, 0.8002], ["O", 0.5508, 0.2211, 0.6491], ["O", 0.1488, 0.2438, 0.7456], ["Zn", 0.9848, 0.9885, 0.6821], ["Hf", 0.6383, 0.1388, 0.5187], ["O", 0.8784, 0.0288, 0.6351], ["O", 0.8181, 0.598, 0.8094], ["O", 0.8406, 0.3739, 0.8734], ["O", 0.1628, 0.6505, 0.6284], ["O", 0.5326, 0.4676, 0.5927], ["Zn", 0.5201, 0.6062, 0.9183], ["Hf", 0.4788, 0.0484, 0.6691], ["O", 0.3868, 0.9342, 0.7172], ["O", 0.5466, 0.3626, 0.737], ["O", 0.0631, 0.5004, 0.8863], ["O", 0.3189, 0.4567, 0.7324], ["Hf", 0.8067, 0.2683, 0.9285], ["Hf", 0.3534, 0.8888, 0.9183], ["Zn", 0.7393, 0.5342, 0.8603], ["O", 0.6138, 0.1186, 0.7167], ["O", 0.7727, 0.871, 0.711], ["Hf", 0.4549, 0.3034, 0.6021], ["O", 0.2886, 0.0301, 0.8801], ["O", 0.6332, 0.6674, 0.8778], ["O", 0.1667, 0.6977, 0.7175], ["O", 0.3846, 0.8705, 0.454], ["Hf", 0.9516, 0.2445, 0.7571], ["O", 0.4225, 0.6572, 0.6641], ["O", 0.3769, 0.3754, 0.4514], ["Hf", 0.2146, 0.0572, 0.7352], ["Zn", 0.4724, 0.2102, 0.7502], ["Zn", 0.2427, 0.592, 0.7626], ["O", 0.7734, 0.5427, 0.5554], ["Hf", 0.9396, 0.0283, 0.5626], ["O", 0.9897, 0.0094, 0.4992], ["Hf", 0.49, 0.5397, 0.7155], ["Zn", 0.4537, 0.4015, 0.8427], ["O", 0.1002, 0.1659, 0.8346], ["O", 0.0667, 0.168, 0.5672], ["Hf", 0.1225, 0.094, 0.9013], ["O", 0.0082, 0.6928, 0.5492], ["O", 0.5937, 0.1149, 0.8051], ["O", 0.1136, 0.2354, 0.652], ["O", 0.2811, 0.2514, 0.5829]]}, "structure_after_r2scan": {"lattice_angstrom": [[10.88, 0.0, 0.0], [0.0, 10.88, 0.0], [0.0, 0.0, 31.011]], "sites_fractional": [["Si", 0.971, 0.9753, 0.4473], ["Si", 0.2695, 0.2705, 0.4389], ["Si", 0.9958, 0.4633, 0.441], ["Si", 0.2819, 0.7671, 0.4392], ["Si", 0.4914, 0.9691, 0.4381], ["Si", 0.7677, 0.2833, 0.4328], ["Si", 0.4757, 0.4794, 0.4357], ["Si", 0.7736, 0.7564, 0.4367], ["Si", 0.1292, 0.3669, 0.3928], ["Si", 0.3802, 0.1211, 0.3989], ["Si", 0.1249, 0.8776, 0.402], ["Si", 0.374, 0.6247, 0.3928], ["Si", 0.6247, 0.3838, 0.391], ["Si", 0.8752, 0.1214, 0.399], ["Si", 0.6285, 0.8638, 0.3938], ["Si", 0.8914, 0.6183, 0.3973], ["Si", 0.9978, 0.2441, 0.3513], ["Si", 0.2492, 0.0008, 0.3538], ["Si", 0.0061, 0.7526, 0.353], ["Si", 0.2473, 0.4997, 0.3499], ["Si", 0.4987, 0.2476, 0.3514], ["Si", 0.7503, 0.9998, 0.352], ["Si", 0.5007, 0.747, 0.3494], ["Si", 0.7559, 0.5071, 0.3504], ["Si", 0.125, 0.125, 0.307], ["Si", 0.375, 0.375, 0.307], ["Si", 0.125, 0.625, 0.307], ["Si", 0.375, 0.875, 0.307], ["Si", 0.625, 0.125, 0.307], ["Si", 0.875, 0.375, 0.307], ["Si", 0.625, 0.625, 0.307], ["Si", 0.875, 0.875, 0.307], ["Si", 0.0, 0.0, 0.2631], ["Si", 0.25, 0.25, 0.2631], ["Si", 0.0, 0.5, 0.2631], ["Si", 0.25, 0.75, 0.2631], ["Si", 0.5, 0.0, 0.2631], ["Si", 0.75, 0.25, 0.2631], ["Si", 0.5, 0.5, 0.2631], ["Si", 0.75, 0.75, 0.2631], ["Si", 0.125, 0.375, 0.2193], ["Si", 0.375, 0.125, 0.2193], ["Si", 0.125, 0.875, 0.2193], ["Si", 0.375, 0.625, 0.2193], ["Si", 0.625, 0.375, 0.2193], ["Si", 0.875, 0.125, 0.2193], ["Si", 0.625, 0.875, 0.2193], ["Si", 0.875, 0.625, 0.2193], ["Si", 0.0, 0.25, 0.1754], ["Si", 0.25, 0.0, 0.1754], ["Si", 0.0, 0.75, 0.1754], ["Si", 0.25, 0.5, 0.1754], ["Si", 0.5, 0.25, 0.1754], ["Si", 0.75, 0.0, 0.1754], ["Si", 0.5, 0.75, 0.1754], ["Si", 0.75, 0.5, 0.1754], ["Si", 0.125, 0.125, 0.1316], ["Si", 0.375, 0.375, 0.1316], ["Si", 0.125, 0.625, 0.1316], ["Si", 0.375, 0.875, 0.1316], ["Si", 0.625, 0.125, 0.1316], ["Si", 0.875, 0.375, 0.1316], ["Si", 0.625, 0.625, 0.1316], ["Si", 0.875, 0.875, 0.1316], ["Si", 0.0045, 0.9979, 0.088], ["Si", 0.2498, 0.2528, 0.0904], ["Si", 0.9948, 0.5037, 0.086], ["Si", 0.2468, 0.7521, 0.086], ["Si", 0.4956, 0.0024, 0.0852], ["Si", 0.7513, 0.2497, 0.0867], ["Si", 0.498, 0.4999, 0.0884], ["Si", 0.7451, 0.7526, 0.0857], ["Si", 0.134, 0.3825, 0.0464], ["Si", 0.3537, 0.122, 0.0445], ["Si", 0.1171, 0.8709, 0.04], ["Si", 0.3759, 0.6267, 0.0435], ["Si", 0.613, 0.3669, 0.0442], ["Si", 0.8913, 0.1322, 0.0445], ["Si", 0.6258, 0.8831, 0.0385], ["Si", 0.8602, 0.6189, 0.0396], ["Si", 0.0371, 0.2457, 0.0007], ["Si", 0.2239, 0.0094, 0.9939], ["Si", 0.9614, 0.7688, 0.9978], ["Si", 0.269, 0.4869, 0.999], ["Si", 0.461, 0.2635, 0.0024], ["Si", 0.7832, 0.9977, 0.0007], ["Si", 0.5182, 0.7271, 0.9989], ["Si", 0.7113, 0.5026, 0.9979], ["Zn", 0.1343, 0.6145, 0.5164], ["Zn", 0.8342, 0.7398, 0.534], ["O", 0.1628, 0.6423, 0.8162], ["O", 0.1707, 0.9361, 0.7843], ["Hf", 0.234, 0.5568, 0.8753], ["Zn", 0.0735, 0.7855, 0.6008], ["O", 0.0267, 0.3973, 0.5822], ["O", 0.4345, 0.2346, 0.8648], ["O", 0.6394, 0.4762, 0.6773], ["Zn", 0.996, 0.5701, 0.7946], ["O", 0.8934, 0.8567, 0.7951], ["O", 0.5173, 0.5387, 0.483], ["O", 0.2807, 0.4292, 0.8275], ["O", 0.9606, 0.7943, 0.6555], ["O", 0.6262, 0.4088, 0.8287], ["O", 0.5223, 0.229, 0.5498], ["Zn", 0.0301, 0.513, 0.9492], ["Hf", 0.2341, 0.3396, 0.6931], ["Zn", 0.6897, 0.9901, 0.7508], ["O", 0.7857, 0.1118, 0.5496], ["O", 0.1064, 0.9515, 0.589], ["O", 0.6951, 0.6982, 0.6266], ["O", 0.3644, 0.9752, 0.9741], ["Zn", 0.0729, 0.81, 0.9103], ["Hf", 0.0257, 0.3261, 0.8627], ["O", 0.5622, 0.0099, 0.4817], ["Hf", 0.0328, 0.6362, 0.6816], ["Zn", 0.2389, 0.8108, 0.8212], ["O", 0.17, 0.0081, 0.6744], ["O", 0.2001, 0.2429, 0.4839], ["O", 0.4944, 0.2152, 0.9539], ["O", 0.0771, 0.4471, 0.6876], ["O", 0.6906, 0.1886, 0.8868], ["Zn", 0.7122, 0.4798, 0.7755], ["Zn", 0.6752, 0.5386, 0.5064], ["O", 0.6116, 0.6118, 0.9811], ["O", 0.0418, 0.9418, 0.8699], ["O", 0.8361, 0.8663, 0.5748], ["O", 0.6438, 0.6189, 0.747], ["O", 0.5214, 0.9579, 0.8918], ["O", 0.8713, 0.1405, 0.8056], ["Zn", 0.9475, 0.5485, 0.5747], ["Hf", 0.9626, 0.3556, 0.6428], ["Zn", 0.232, 0.2713, 0.8043], ["Zn", 0.5893, 0.0875, 0.9267], ["O", 0.8846, 0.2634, 0.6967], ["O", 0.7751, 0.3186, 0.7639], ["O", 0.3481, 0.1797, 0.7025], ["O", 0.4198, 0.6977, 0.5752], ["Hf", 0.1499, 0.3249, 0.5397], ["O", 0.8655, 0.8678, 0.4506], ["O", 0.2465, 0.7471, 0.8887], ["Hf", 0.6892, 0.2964, 0.6913], ["Zn", 0.5839, 0.8114, 0.8478], ["O", 0.0115, 0.062, 0.7417], ["O", 0.7758, 0.3412, 0.6304], ["Zn", 0.5287, 0.7628, 0.6193], ["Zn", 0.3945, 0.6193, 0.5198], ["O", 0.3442, 0.1306, 0.7859], ["O", 0.8723, 0.8852, 0.982], ["O", 0.2089, 0.535, 0.9538], ["Zn", 0.473, 0.837, 0.7658], ["O", 0.8734, 0.379, 0.4498], ["O", 0.4086, 0.6797, 0.752], ["O", 0.2605, 0.6944, 0.4849], ["O", 0.6412, 0.8531, 0.7883], ["O", 0.184, 0.2756, 0.9018], ["Hf", 0.717, 0.2398, 0.8254], ["Hf", 0.3253, 0.5714, 0.61], ["O", 0.9559, 0.1807, 0.9021], ["O", 0.3757, 0.0862, 0.6202], ["O", 0.9314, 0.6369, 0.7359], ["O", 0.0589, 0.4734, 0.489], ["Hf", 0.6992, 0.5132, 0.6165], ["O", 0.2582, 0.5027, 0.5507], ["O", 0.5906, 0.9228, 0.642], ["Hf", 0.7837, 0.867, 0.6406], ["O", 0.7422, 0.4275, 0.9536], ["O", 0.9706, 0.3406, 0.9654], ["O", 0.4559, 0.7529, 0.9508], ["O", 0.3654, 0.3754, 0.9846], ["O", 0.1686, 0.9402, 0.9439], ["O", 0.9037, 0.5406, 0.6387], ["O", 0.0007, 0.6993, 0.9518], ["Hf", 0.1902, 0.1037, 0.6125], ["O", 0.4033, 0.4937, 0.8972], ["O", 0.1287, 0.138, 0.9764], ["Zn", 0.3582, 0.303, 0.9174], ["Hf", 0.4363, 0.0695, 0.8392], ["Zn", 0.3237, 0.7686, 0.6987], ["Hf", 0.7896, 0.7403, 0.7604], ["Hf", 0.0018, 0.9907, 0.8077], ["O", 0.7433, 0.094, 0.9618], ["O", 0.3347, 0.4067, 0.6428], ["O", 0.6877, 0.2621, 0.4762], ["O", 0.7373, 0.6974, 0.484], ["O", 0.4108, 0.8715, 0.8247], ["O", 0.0111, 0.3841, 0.7998], ["O", 0.5591, 0.223, 0.6494], ["O", 0.152, 0.2442, 0.7453], ["Zn", 0.9925, 0.9881, 0.68], ["Hf", 0.6389, 0.1391, 0.5174], ["O", 0.8802, 0.0271, 0.6344], ["O", 0.824, 0.5987, 0.8101], ["O", 0.841, 0.37, 0.8726], ["O", 0.1687, 0.6503, 0.6276], ["O", 0.5284, 0.4611, 0.5949], ["Zn", 0.5245, 0.6054, 0.9187], ["Hf", 0.4856, 0.0537, 0.6699], ["O", 0.3896, 0.9352, 0.7161], ["O", 0.549, 0.362, 0.7359], ["O", 0.0632, 0.4989, 0.8854], ["O", 0.3231, 0.4605, 0.7309], ["Hf", 0.8087, 0.2639, 0.9287], ["Hf", 0.3553, 0.8882, 0.9184], ["Zn", 0.7418, 0.534, 0.8606], ["O", 0.6194, 0.1161, 0.7164], ["O", 0.7724, 0.8664, 0.7104], ["Hf", 0.4491, 0.2897, 0.6021], ["O", 0.2919, 0.0315, 0.8802], ["O", 0.6335, 0.6665, 0.8768], ["O", 0.1733, 0.6981, 0.7166], ["O", 0.3852, 0.8701, 0.4521], ["Hf", 0.9555, 0.2449, 0.7562], ["O", 0.4281, 0.6524, 0.6633], ["O", 0.3753, 0.3752, 0.4494], ["Hf", 0.2194, 0.0566, 0.7346], ["Zn", 0.4786, 0.2098, 0.752], ["Zn", 0.2482, 0.5941, 0.7631], ["O", 0.7734, 0.5473, 0.5549], ["Hf", 0.9409, 0.026, 0.5607], ["O", 0.992, 0.0068, 0.4976], ["Hf", 0.4966, 0.5406, 0.716], ["Zn", 0.4565, 0.4029, 0.8423], ["O", 0.1022, 0.1655, 0.8337], ["O", 0.0617, 0.1711, 0.5655], ["Hf", 0.1255, 0.0935, 0.9021], ["O", 0.0094, 0.6953, 0.549], ["O", 0.5945, 0.1199, 0.8042], ["O", 0.1178, 0.2394, 0.6502], ["O", 0.2768, 0.2545, 0.5772]]}, "definitions": "The barrier for holes is the channel's valence edge less the insulator's, and that for electrons is the insulator's conduction edge less the channel's. By our own rule, the glass's valence edge passes over one filled level for every 20 anions, which in oxides usually puts it 0.2 to 0.7 eV under the highest, and with nitrogen can put it further. Its conduction edge passes over up to as many empty levels that are spread over fewer than ten atoms.", "run_times": ["r²SCAN and HSE06 on the channel's crystal in our DFT code (8 atoms): 26 s on 16 vCPUs (Intel Xeon).", "melt, quench and vibrations of the glass with PET-MAD, 6 runs (115 atoms): 2,592 to 3,859 s each on 4 vCPUs (AMD EPYC).", "r²SCAN relaxation of the glass in our DFT code, 6 runs (115 atoms): 152 to 586 s each on 16 vCPUs (AMD EPYC, Intel Xeon).", "levels of the glass in our DFT code, once with HSE06 and twice with dielectric-dependent PBE0, 6 runs (115 atoms): 566 to 1,072 s each on 16 vCPUs (AMD EPYC, Intel Xeon).", "melt and quench of the insulator on the channel with PET-MAD, 10 runs (229 atoms): 698 to 1,132 s each on 16 vCPUs (AMD EPYC, Intel Xeon).", "r²SCAN relaxation of the stack in our DFT code, 10 runs (229 atoms): 133 to 486 s each on 16 vCPUs (AMD EPYC, Intel Xeon)."]}